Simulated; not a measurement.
{"material": "amorphous La₀.₉Be₀.₁O₁.₄₅ on 4H-SiC", "family": "amorphous insulators on GaN and silicon carbide", "design": {"channel": "4H-SiC", "host": "La", "guest": "Be", "share": 0.1, "nitrogen": 0}, "what": "one periodic stack of amorphous La₀.₉Be₀.₁O₁.₄₅ and 4H-SiC(0001), with two interfaces", "formula": "Be4La32C120H24O64Si120", "method": "Quenched from the melt with the learned potential PET-MAD, and partly relaxed in r²SCAN with the channel's inner planes held. The barriers use this stack's line-up, HSE06 edges for the channel, and dielectric-dependent PBE0 edges for the vibrating glass. The channel is two mirrored halves, whose backs are capped with hydrogen and face each other across a gap.", "check_against_measurements": {"summary": "Barriers for holes were compared with 18 photoemission values from three groups, mostly of simple oxides on GaN. A change of insulator within one group's values was 0.63 eV off, against 1.03 eV for predicting no change, but among the metal oxides alone it was hardly better than predicting no change. Barriers for electrons failed the same check (1.6 eV off, no better than no change), and oxynitrides, the interface's own dipole and the other properties are unchecked.", "properties": {"barrier for holes": {"bar": "missed, with an error in a change of 0.63 eV, where 0.5 was allowed and predicting no change gives 1.03", "least_change_taken_as_resolved": "0.65 eV"}}, "failed": {"barrier for electrons": "an error in a change of 1.63 eV, against a bar of 0.50 and 1.60 for predicting no change"}}, "known_limit": "Against 12 measured cases on GaN and SiC, ten of this method's conduction edges were within about 0.8 eV, as often high as low. MgO's was about 3 eV too low, and that of an oxide of Al and Ti 1.5 eV too high. So a change in the barrier for electrons between insulators was no better than predicting none.", "caveats": ["By our own rule, a cell is partly crystallised if its cations' strongest Bragg peak is over half a perfect crystal's. Glassy ones have 0.15 to 0.4 of it, and some lie between.", "The hybrid's gaps of these glasses can miss those of real films by about 2 eV either way. Silica's is 9.9 eV against a measured 8.9 (Afanas'ev and Stesmans, 2000), and MgO's barriers on GaN are 2.3 eV for holes and 0.1 for electrons, against a measured 1.2 and 2.8 (Supardan and colleagues, 2019)."], "quench_ps": 13.8, "partly_crystallised": false, "strongest_bragg_peak_of_the_cations": 0.362, "barriers_ev": {"electrons": 0.539, "holes": 1.59}, "r2scan_gap_at_one_k_point_ev": 1.86, "largest_force_left_ev_angstrom": 0.131, "structure_from_learned_potential": {"lattice_angstrom": [[9.228, 5.328, 0.0], [-9.228, 5.328, 0.0], [0.0, 0.0, 46.189]], "sites_fractional": [["Si", 0.002, 0.5011, 0.5945], ["Si", 0.1674, 0.8401, 0.5916], ["Si", 0.9997, 0.9998, 0.5914], ["Si", 0.1645, 0.3309, 0.5937], ["Si", 0.333, 0.6688, 0.5954], ["Si", 0.3329, 0.1683, 0.5906], ["Si", 0.4976, 0.501, 0.5939], ["Si", 0.6669, 0.8331, 0.5946], ["Si", 0.4999, 0.0049, 0.5948], ["Si", 0.6663, 0.336, 0.595], ["Si", 0.8415, 0.6716, 0.5918], ["Si", 0.8344, 0.1668, 0.595], ["C", 0.1675, 0.67, 0.5804], ["C", 0.3356, 0.0026, 0.5787], ["C", 0.166, 0.1671, 0.5787], ["C", 0.3315, 0.5014, 0.5803], ["C", 0.5002, 0.8357, 0.5811], ["C", 0.5014, 0.3365, 0.5797], ["C", 0.6684, 0.6669, 0.5803], ["C", 0.8322, 0.0003, 0.5798], ["C", 0.6679, 0.1696, 0.5809], ["C", 0.8344, 0.5002, 0.5803], ["C", 0.0021, 0.8365, 0.5772], ["C", 0.9994, 0.3338, 0.5801], ["Si", 0.1669, 0.6668, 0.5393], ["Si", 0.334, 0.0006, 0.5383], ["Si", 0.1668, 0.1669, 0.5383], ["Si", 0.3328, 0.5006, 0.5394], ["Si", 0.4999, 0.8337, 0.5397], ["Si", 0.5002, 0.3336, 0.5388], ["Si", 0.6667, 0.6667, 0.5392], ["Si", 0.8325, 0.0, 0.539], ["Si", 0.6671, 0.1672, 0.5396], ["Si", 0.8333, 0.4994, 0.5392], ["Si", 0.0002, 0.8337, 0.5377], ["Si", 0.9996, 0.3334, 0.5393], ["C", 0.1667, 0.5, 0.5253], ["C", 0.3333, 0.8333, 0.5253], ["C", 0.1667, 1.0, 0.5253], ["C", 0.3333, 0.3333, 0.5253], ["C", 0.5, 0.6667, 0.5253], ["C", 0.5, 0.1667, 0.5253], ["C", 0.6667, 0.5, 0.5253], ["C", 0.8333, 0.8333, 0.5253], ["C", 0.6667, 1.0, 0.5253], ["C", 0.8333, 0.3333, 0.5253], ["C", 0.0, 0.6667, 0.5253], ["C", 0.0, 0.1667, 0.5253], ["Si", 0.1667, 0.5, 0.4843], ["Si", 0.3333, 0.8333, 0.4843], ["Si", 0.1667, 1.0, 0.4843], ["Si", 0.3333, 0.3333, 0.4843], ["Si", 0.5, 0.6667, 0.4843], ["Si", 0.5, 0.1667, 0.4843], ["Si", 0.6667, 0.5, 0.4843], ["Si", 0.8333, 0.8333, 0.4843], ["Si", 0.6667, 1.0, 0.4843], ["Si", 0.8333, 0.3333, 0.4843], ["Si", 0.0, 0.6667, 0.4843], ["Si", 0.0, 0.1667, 0.4843], ["C", 0.1667, 0.6667, 0.4706], ["C", 0.3333, 0.0, 0.4706], ["C", 0.1667, 0.1667, 0.4706], ["C", 0.3333, 0.5, 0.4706], ["C", 0.5, 0.8333, 0.4706], ["C", 0.5, 0.3333, 0.4706], ["C", 0.6667, 0.6667, 0.4706], ["C", 0.8333, 0.0, 0.4706], ["C", 0.6667, 0.1667, 0.4706], ["C", 0.8333, 0.5, 0.4706], ["C", 0.0, 0.8333, 0.4706], ["C", 0.0, 0.3333, 0.4706], ["Si", 0.1667, 0.6667, 0.4298], ["Si", 0.3333, 0.0, 0.4298], ["Si", 0.1667, 0.1667, 0.4298], ["Si", 0.3333, 0.5, 0.4298], ["Si", 0.5, 0.8333, 0.4298], ["Si", 0.5, 0.3333, 0.4298], ["Si", 0.6667, 0.6667, 0.4298], ["Si", 0.8333, 0.0, 0.4298], ["Si", 0.6667, 0.1667, 0.4298], ["Si", 0.8333, 0.5, 0.4298], ["Si", 0.0, 0.8333, 0.4298], ["Si", 0.0, 0.3333, 0.4298], ["C", 1.0, 0.5, 0.4163], ["C", 0.1667, 0.8333, 0.4163], ["C", 0.0, 0.0, 0.4163], ["C", 0.1667, 0.3333, 0.4163], ["C", 0.3333, 0.6667, 0.4163], ["C", 0.3333, 0.1667, 0.4163], ["C", 0.5, 0.5, 0.4163], ["C", 0.6667, 0.8333, 0.4163], ["C", 0.5, 1.0, 0.4163], ["C", 0.6667, 0.3333, 0.4163], ["C", 0.8333, 0.6667, 0.4163], ["C", 0.8333, 0.1667, 0.4163], ["Si", 1.0, 0.5, 0.3753], ["Si", 0.1667, 0.8333, 0.3753], ["Si", 0.0, 0.0, 0.3753], ["Si", 0.1667, 0.3333, 0.3753], ["Si", 0.3333, 0.6667, 0.3753], ["Si", 0.3333, 0.1667, 0.3753], ["Si", 0.5, 0.5, 0.3753], ["Si", 0.6667, 0.8333, 0.3753], ["Si", 0.5, 1.0, 0.3753], ["Si", 0.6667, 0.3333, 0.3753], ["Si", 0.8333, 0.6667, 0.3753], ["Si", 0.8333, 0.1667, 0.3753], ["C", 0.1667, 0.6667, 0.3616], ["C", 0.3333, 0.0, 0.3616], ["C", 0.1667, 0.1667, 0.3616], ["C", 0.3333, 0.5, 0.3616], ["C", 0.5, 0.8333, 0.3616], ["C", 0.5, 0.3333, 0.3616], ["C", 0.6667, 0.6667, 0.3616], ["C", 0.8333, 0.0, 0.3616], ["C", 0.6667, 0.1667, 0.3616], ["C", 0.8333, 0.5, 0.3616], ["C", 0.0, 0.8333, 0.3616], ["C", 0.0, 0.3333, 0.3616], ["H", 0.1667, 0.6667, 0.3384], ["H", 0.3333, 0.0, 0.3384], ["H", 0.1667, 0.1667, 0.3384], ["H", 0.3333, 0.5, 0.3384], ["H", 0.5, 0.8333, 0.3384], ["H", 0.5, 0.3333, 0.3384], ["H", 0.6667, 0.6667, 0.3384], ["H", 0.8333, 0.0, 0.3384], ["H", 0.6667, 0.1667, 0.3384], ["H", 0.8333, 0.5, 0.3384], ["H", 0.0, 0.8333, 0.3384], ["H", 0.0, 0.3333, 0.3384], ["Si", 0.0008, 0.5065, 0.0003], ["Si", 0.1676, 0.8361, 0.0049], ["Si", 0.0053, 0.0069, 0.0003], ["Si", 0.1696, 0.3401, 0.9982], ["Si", 0.3301, 0.6748, 0.0001], ["Si", 0.3355, 0.1657, 0.999], ["Si", 0.5049, 0.5, 0.9998], ["Si", 0.6622, 0.8311, 0.0], ["Si", 0.5016, 0.0007, 0.9989], ["Si", 0.67, 0.3333, 0.9977], ["Si", 0.8363, 0.6727, 0.9983], ["Si", 0.8322, 0.1629, 0.9988], ["C", 0.1649, 0.6679, 0.0156], ["C", 0.3364, 0.0023, 0.0142], ["C", 0.1717, 0.1735, 0.0131], ["C", 0.3364, 0.5057, 0.0122], ["C", 0.4992, 0.8355, 0.0141], ["C", 0.5023, 0.3319, 0.0128], ["C", 0.6689, 0.6678, 0.0135], ["C", 0.8334, 0.9987, 0.0134], ["C", 0.6683, 0.1675, 0.0129], ["C", 0.8325, 0.5032, 0.0127], ["C", 0.9999, 0.8373, 0.0141], ["C", 0.0001, 0.3354, 0.0123], ["Si", 0.1664, 0.6667, 0.0556], ["Si", 0.3341, 0.0006, 0.0549], ["Si", 0.1679, 0.1685, 0.0541], ["Si", 0.3339, 0.5009, 0.0538], ["Si", 0.5, 0.8338, 0.0545], ["Si", 0.5006, 0.3329, 0.0539], ["Si", 0.6673, 0.6667, 0.0542], ["Si", 0.8331, 0.9998, 0.0542], ["Si", 0.6671, 0.167, 0.0539], ["Si", 0.8324, 0.5002, 0.0539], ["Si", 0.9996, 0.8336, 0.0549], ["Si", 0.9999, 0.3334, 0.0538], ["C", 0.1667, 0.5, 0.068], ["C", 0.3333, 0.8333, 0.068], ["C", 0.1667, 1.0, 0.068], ["C", 0.3333, 0.3333, 0.068], ["C", 0.5, 0.6667, 0.068], ["C", 0.5, 0.1667, 0.068], ["C", 0.6667, 0.5, 0.068], ["C", 0.8333, 0.8333, 0.068], ["C", 0.6667, 1.0, 0.068], ["C", 0.8333, 0.3333, 0.068], ["C", 0.0, 0.6667, 0.068], ["C", 0.0, 0.1667, 0.068], ["Si", 0.1667, 0.5, 0.109], ["Si", 0.3333, 0.8333, 0.109], ["Si", 0.1667, 1.0, 0.109], ["Si", 0.3333, 0.3333, 0.109], ["Si", 0.5, 0.6667, 0.109], ["Si", 0.5, 0.1667, 0.109], ["Si", 0.6667, 0.5, 0.109], ["Si", 0.8333, 0.8333, 0.109], ["Si", 0.6667, 1.0, 0.109], ["Si", 0.8333, 0.3333, 0.109], ["Si", 0.0, 0.6667, 0.109], ["Si", 0.0, 0.1667, 0.109], ["C", 0.1667, 0.6667, 0.1227], ["C", 0.3333, 0.0, 0.1227], ["C", 0.1667, 0.1667, 0.1227], ["C", 0.3333, 0.5, 0.1227], ["C", 0.5, 0.8333, 0.1227], ["C", 0.5, 0.3333, 0.1227], ["C", 0.6667, 0.6667, 0.1227], ["C", 0.8333, 0.0, 0.1227], ["C", 0.6667, 0.1667, 0.1227], ["C", 0.8333, 0.5, 0.1227], ["C", 0.0, 0.8333, 0.1227], ["C", 0.0, 0.3333, 0.1227], ["Si", 0.1667, 0.6667, 0.1635], ["Si", 0.3333, 0.0, 0.1635], ["Si", 0.1667, 0.1667, 0.1635], ["Si", 0.3333, 0.5, 0.1635], ["Si", 0.5, 0.8333, 0.1635], ["Si", 0.5, 0.3333, 0.1635], ["Si", 0.6667, 0.6667, 0.1635], ["Si", 0.8333, 0.0, 0.1635], ["Si", 0.6667, 0.1667, 0.1635], ["Si", 0.8333, 0.5, 0.1635], ["Si", 0.0, 0.8333, 0.1635], ["Si", 0.0, 0.3333, 0.1635], ["C", 1.0, 0.5, 0.177], ["C", 0.1667, 0.8333, 0.177], ["C", 0.0, 0.0, 0.177], ["C", 0.1667, 0.3333, 0.177], ["C", 0.3333, 0.6667, 0.177], ["C", 0.3333, 0.1667, 0.177], ["C", 0.5, 0.5, 0.177], ["C", 0.6667, 0.8333, 0.177], ["C", 0.5, 1.0, 0.177], ["C", 0.6667, 0.3333, 0.177], ["C", 0.8333, 0.6667, 0.177], ["C", 0.8333, 0.1667, 0.177], ["Si", 1.0, 0.5, 0.218], ["Si", 0.1667, 0.8333, 0.218], ["Si", 0.0, 0.0, 0.218], ["Si", 0.1667, 0.3333, 0.218], ["Si", 0.3333, 0.6667, 0.218], ["Si", 0.3333, 0.1667, 0.218], ["Si", 0.5, 0.5, 0.218], ["Si", 0.6667, 0.8333, 0.218], ["Si", 0.5, 1.0, 0.218], ["Si", 0.6667, 0.3333, 0.218], ["Si", 0.8333, 0.6667, 0.218], ["Si", 0.8333, 0.1667, 0.218], ["C", 0.1667, 0.6667, 0.2317], ["C", 0.3333, 0.0, 0.2317], ["C", 0.1667, 0.1667, 0.2317], ["C", 0.3333, 0.5, 0.2317], ["C", 0.5, 0.8333, 0.2317], ["C", 0.5, 0.3333, 0.2317], ["C", 0.6667, 0.6667, 0.2317], ["C", 0.8333, 0.0, 0.2317], ["C", 0.6667, 0.1667, 0.2317], ["C", 0.8333, 0.5, 0.2317], ["C", 0.0, 0.8333, 0.2317], ["C", 0.0, 0.3333, 0.2317], ["H", 0.1667, 0.6667, 0.2549], ["H", 0.3333, 0.0, 0.2549], ["H", 0.1667, 0.1667, 0.2549], ["H", 0.3333, 0.5, 0.2549], ["H", 0.5, 0.8333, 0.2549], ["H", 0.5, 0.3333, 0.2549], ["H", 0.6667, 0.6667, 0.2549], ["H", 0.8333, 0.0, 0.2549], ["H", 0.6667, 0.1667, 0.2549], ["H", 0.8333, 0.5, 0.2549], ["H", 0.0, 0.8333, 0.2549], ["H", 0.0, 0.3333, 0.2549], ["O", 0.4952, 0.9998, 0.9642], ["O", 0.6783, 0.3317, 0.9621], ["La", 0.0548, 0.2985, 0.7374], ["O", 0.0089, 0.8533, 0.674], ["O", 0.7753, 0.5299, 0.7876], ["O", 0.6668, 0.5171, 0.864], ["O", 0.6454, 0.8188, 0.9652], ["O", 0.7201, 0.8374, 0.6873], ["La", 0.1592, 0.9877, 0.7148], ["La", 0.7424, 0.8316, 0.7362], ["O", 0.0066, 0.5029, 0.6298], ["O", 0.3202, 0.4917, 0.7601], ["La", 0.8667, 0.4939, 0.8609], ["O", 0.1562, 0.3098, 0.6282], ["La", 0.1362, 0.9285, 0.867], ["La", 0.9399, 0.3419, 0.9328], ["La", 0.8351, 0.3377, 0.7932], ["O", 0.0105, 0.5304, 0.9655], ["O", 0.629, 0.3276, 0.7026], ["O", 0.4548, 0.6196, 0.8375], ["O", 0.4894, 0.4516, 0.6841], ["O", 0.3552, 0.3377, 0.8135], ["O", 0.637, 0.9083, 0.867], ["O", 0.3089, 0.8468, 0.8341], ["O", 0.8302, 0.1493, 0.9637], ["La", 0.5772, 0.1128, 0.7304], ["O", 0.66, 0.3397, 0.6304], ["O", 0.9523, 0.5794, 0.9072], ["La", 0.3855, 0.7476, 0.8695], ["O", 0.0857, 0.563, 0.7621], ["O", 0.0013, 0.9871, 0.6264], ["O", 0.9737, 0.1624, 0.9072], ["O", 0.2135, 0.1715, 0.681], ["O", 0.0186, 0.2494, 0.7899], ["Be", 0.015, 0.8573, 0.6398], ["O", 0.9556, 0.7762, 0.7608], ["O", 0.3466, 0.1438, 0.8624], ["O", 0.5165, 0.4971, 0.9647], ["La", 0.4832, 0.3849, 0.772], ["La", 0.2004, 0.1933, 0.9304], ["La", 0.6981, 0.6507, 0.6599], ["La", 0.1126, 0.7375, 0.7997], ["O", 0.0413, 0.5048, 0.8258], ["La", 0.4629, 0.1011, 0.8261], ["O", 0.3038, 0.8748, 0.9027], ["O", 0.9499, 0.5591, 0.6896], ["Be", 0.2904, 0.0368, 0.7707], ["O", 0.7247, 0.2337, 0.8361], ["O", 0.0195, 0.0151, 0.9654], ["O", 0.2185, 0.0049, 0.8016], ["La", 0.4179, 0.3977, 0.8659], ["O", 0.7088, 0.1029, 0.688], ["O", 0.2946, 0.1612, 0.7522], ["O", 0.4567, 0.323, 0.9131], ["O", 0.6541, 0.5592, 0.7312], ["La", 0.5402, 0.8931, 0.6665], ["O", 0.3057, 0.5145, 0.8938], ["La", 0.8302, 0.1273, 0.8654], ["O", 0.5637, 0.8864, 0.7395], ["La", 0.9525, 0.0811, 0.6678], ["La", 0.6988, 0.515, 0.9266], ["O", 0.666, 0.8258, 0.6298], ["O", 0.3343, 0.1483, 0.9639], ["O", 0.6588, 0.6995, 0.9102], ["O", 0.8513, 0.6915, 0.963], ["La", 0.2348, 0.4666, 0.807], ["La", 0.4333, 0.6151, 0.9366], ["O", 0.8761, 0.6966, 0.6266], ["La", 0.7199, 0.7487, 0.8442], ["O", 0.3285, 0.6691, 0.6309], ["Be", 0.5813, 0.4408, 0.7075], ["La", 0.325, 0.7077, 0.7398], ["La", 0.1455, 0.7001, 0.6624], ["La", 0.8277, 0.3297, 0.6659], ["O", 0.8315, 0.2926, 0.7434], ["O", 0.3207, 0.6757, 0.6912], ["O", 0.2931, 0.9078, 0.7556], ["La", 0.8736, 0.5399, 0.7347], ["O", 0.7449, 0.258, 0.9001], ["O", 0.0439, 0.3227, 0.6875], ["O", 0.8374, 0.1613, 0.6301], ["O", 0.1601, 0.8608, 0.6266], ["O", 0.77, 0.7935, 0.7935], ["Be", 0.8256, 0.692, 0.7828], ["La", 0.2863, 0.4519, 0.6653], ["O", 0.4892, 0.0141, 0.6297], ["O", 0.0615, 0.9328, 0.9126], ["La", 0.8322, 0.9204, 0.932], ["O", 0.3775, 0.0049, 0.6915], ["O", 0.3109, 0.6895, 0.9655], ["La", 0.1202, 0.7654, 0.9382], ["O", 0.1736, 0.3493, 0.9624], ["O", 0.961, 0.731, 0.8395], ["La", 0.013, 0.0275, 0.7949], ["O", 0.944, 1.0, 0.843], ["La", 0.426, 0.196, 0.6605], ["O", 0.4919, 0.498, 0.629], ["O", 0.5588, 0.2065, 0.7804], ["O", 0.9685, 0.0496, 0.7328], ["La", 0.5109, 0.131, 0.9256]]}, "structure_after_r2scan": {"lattice_angstrom": [[9.228, 5.328, 0.0], [-9.228, 5.328, 0.0], [0.0, 0.0, 46.189]], "sites_fractional": [["Si", 0.9989, 0.4964, 0.5944], ["Si", 0.1649, 0.8356, 0.5924], ["Si", 0.9986, 0.9965, 0.5916], ["Si", 0.1655, 0.3309, 0.5934], ["Si", 0.3312, 0.6663, 0.5957], ["Si", 0.3323, 0.1668, 0.5843], ["Si", 0.4972, 0.5022, 0.5945], ["Si", 0.669, 0.8319, 0.5951], ["Si", 0.5026, 0.0029, 0.5953], ["Si", 0.6666, 0.3336, 0.5953], ["Si", 0.8404, 0.6694, 0.5916], ["Si", 0.8354, 0.1641, 0.5946], ["C", 0.1658, 0.6673, 0.5808], ["C", 0.3352, 0.0002, 0.5795], ["C", 0.1649, 0.165, 0.5785], ["C", 0.3316, 0.5006, 0.5803], ["C", 0.5003, 0.8337, 0.5816], ["C", 0.5003, 0.335, 0.5803], ["C", 0.6679, 0.6654, 0.5803], ["C", 0.8329, 0.9984, 0.5797], ["C", 0.6681, 0.1678, 0.581], ["C", 0.8327, 0.4978, 0.5802], ["C", 0.0022, 0.8348, 0.5773], ["C", 1.0, 0.3317, 0.58], ["Si", 0.1661, 0.6661, 0.5395], ["Si", 0.3338, 0.9991, 0.5379], ["Si", 0.1655, 0.1663, 0.5375], ["Si", 0.3329, 0.5011, 0.5395], ["Si", 0.5005, 0.8334, 0.5401], ["Si", 0.501, 0.3345, 0.5383], ["Si", 0.6665, 0.6668, 0.5394], ["Si", 0.8324, 0.9991, 0.5391], ["Si", 0.6677, 0.1669, 0.5398], ["Si", 0.8333, 0.4988, 0.5393], ["Si", 0.9998, 0.833, 0.5378], ["Si", 0.9998, 0.3334, 0.5393], ["C", 0.1667, 0.5, 0.5253], ["C", 0.3333, 0.8333, 0.5253], ["C", 0.1667, 1.0, 0.5253], ["C", 0.3333, 0.3333, 0.5253], ["C", 0.5, 0.6667, 0.5253], ["C", 0.5, 0.1667, 0.5253], ["C", 0.6667, 0.5, 0.5253], ["C", 0.8333, 0.8333, 0.5253], ["C", 0.6667, 1.0, 0.5253], ["C", 0.8333, 0.3333, 0.5253], ["C", 0.0, 0.6667, 0.5253], ["C", 0.0, 0.1667, 0.5253], ["Si", 0.1667, 0.5, 0.4843], ["Si", 0.3333, 0.8333, 0.4843], ["Si", 0.1667, 1.0, 0.4843], ["Si", 0.3333, 0.3333, 0.4843], ["Si", 0.5, 0.6667, 0.4843], ["Si", 0.5, 0.1667, 0.4843], ["Si", 0.6667, 0.5, 0.4843], ["Si", 0.8333, 0.8333, 0.4843], ["Si", 0.6667, 1.0, 0.4843], ["Si", 0.8333, 0.3333, 0.4843], ["Si", 0.0, 0.6667, 0.4843], ["Si", 0.0, 0.1667, 0.4843], ["C", 0.1667, 0.6667, 0.4706], ["C", 0.3333, 0.0, 0.4706], ["C", 0.1667, 0.1667, 0.4706], ["C", 0.3333, 0.5, 0.4706], ["C", 0.5, 0.8333, 0.4706], ["C", 0.5, 0.3333, 0.4706], ["C", 0.6667, 0.6667, 0.4706], ["C", 0.8333, 0.0, 0.4706], ["C", 0.6667, 0.1667, 0.4706], ["C", 0.8333, 0.5, 0.4706], ["C", 0.0, 0.8333, 0.4706], ["C", 0.0, 0.3333, 0.4706], ["Si", 0.1667, 0.6667, 0.4298], ["Si", 0.3333, 0.0, 0.4298], ["Si", 0.1667, 0.1667, 0.4298], ["Si", 0.3333, 0.5, 0.4298], ["Si", 0.5, 0.8333, 0.4298], ["Si", 0.5, 0.3333, 0.4298], ["Si", 0.6667, 0.6667, 0.4298], ["Si", 0.8333, 0.0, 0.4298], ["Si", 0.6667, 0.1667, 0.4298], ["Si", 0.8333, 0.5, 0.4298], ["Si", 0.0, 0.8333, 0.4298], ["Si", 0.0, 0.3333, 0.4298], ["C", 1.0, 0.5, 0.4163], ["C", 0.1667, 0.8333, 0.4163], ["C", 0.0, 0.0, 0.4163], ["C", 0.1667, 0.3333, 0.4163], ["C", 0.3333, 0.6667, 0.4163], ["C", 0.3333, 0.1667, 0.4163], ["C", 0.5, 0.5, 0.4163], ["C", 0.6667, 0.8333, 0.4163], ["C", 0.5, 1.0, 0.4163], ["C", 0.6667, 0.3333, 0.4163], ["C", 0.8333, 0.6667, 0.4163], ["C", 0.8333, 0.1667, 0.4163], ["Si", 1.0, 0.5, 0.3753], ["Si", 0.1667, 0.8333, 0.3753], ["Si", 0.0, 0.0, 0.3753], ["Si", 0.1667, 0.3333, 0.3753], ["Si", 0.3333, 0.6667, 0.3753], ["Si", 0.3333, 0.1667, 0.3753], ["Si", 0.5, 0.5, 0.3753], ["Si", 0.6667, 0.8333, 0.3753], ["Si", 0.5, 1.0, 0.3753], ["Si", 0.6667, 0.3333, 0.3753], ["Si", 0.8333, 0.6667, 0.3753], ["Si", 0.8333, 0.1667, 0.3753], ["C", 0.1667, 0.6667, 0.3616], ["C", 0.3333, 0.0, 0.3616], ["C", 0.1667, 0.1667, 0.3616], ["C", 0.3333, 0.5, 0.3616], ["C", 0.5, 0.8333, 0.3616], ["C", 0.5, 0.3333, 0.3616], ["C", 0.6667, 0.6667, 0.3616], ["C", 0.8333, 0.0, 0.3616], ["C", 0.6667, 0.1667, 0.3616], ["C", 0.8333, 0.5, 0.3616], ["C", 0.0, 0.8333, 0.3616], ["C", 0.0, 0.3333, 0.3616], ["H", 0.1667, 0.6667, 0.3384], ["H", 0.3333, 0.0, 0.3384], ["H", 0.1667, 0.1667, 0.3384], ["H", 0.3333, 0.5, 0.3384], ["H", 0.5, 0.8333, 0.3384], ["H", 0.5, 0.3333, 0.3384], ["H", 0.6667, 0.6667, 0.3384], ["H", 0.8333, 0.0, 0.3384], ["H", 0.6667, 0.1667, 0.3384], ["H", 0.8333, 0.5, 0.3384], ["H", 0.0, 0.8333, 0.3384], ["H", 0.0, 0.3333, 0.3384], ["Si", 0.9963, 0.4997, 0.0004], ["Si", 0.1666, 0.8348, 0.0098], ["Si", 0.0033, 0.0057, 0.0006], ["Si", 0.1668, 0.3368, 0.9984], ["Si", 0.3298, 0.6717, 0.9999], ["Si", 0.3325, 0.1643, 0.9991], ["Si", 0.5021, 0.4974, 0.9996], ["Si", 0.6604, 0.8282, 0.9999], ["Si", 0.4995, 0.9973, 0.9987], ["Si", 0.6663, 0.3294, 0.9976], ["Si", 0.8329, 0.6673, 0.9983], ["Si", 0.829, 0.1593, 0.9994], ["C", 0.163, 0.6654, 0.015], ["C", 0.3348, 0.0005, 0.0142], ["C", 0.1695, 0.1712, 0.0134], ["C", 0.3342, 0.5032, 0.0122], ["C", 0.4976, 0.8331, 0.0139], ["C", 0.5, 0.3299, 0.0127], ["C", 0.6671, 0.6651, 0.0134], ["C", 0.8313, 0.9955, 0.0136], ["C", 0.6651, 0.1645, 0.0129], ["C", 0.83, 0.4995, 0.0127], ["C", 0.9987, 0.8343, 0.0137], ["C", 0.9979, 0.3319, 0.0127], ["Si", 0.1661, 0.6656, 0.0559], ["Si", 0.3348, 0.0011, 0.0554], ["Si", 0.1675, 0.1687, 0.0541], ["Si", 0.334, 0.5006, 0.0537], ["Si", 0.5002, 0.8334, 0.0543], ["Si", 0.5001, 0.3328, 0.0538], ["Si", 0.6666, 0.6658, 0.0541], ["Si", 0.8326, 0.9994, 0.0542], ["Si", 0.6665, 0.1662, 0.0537], ["Si", 0.8313, 0.4989, 0.0538], ["Si", 0.9985, 0.833, 0.0554], ["Si", 0.999, 0.3323, 0.0538], ["C", 0.1667, 0.5, 0.068], ["C", 0.3333, 0.8333, 0.068], ["C", 0.1667, 1.0, 0.068], ["C", 0.3333, 0.3333, 0.068], ["C", 0.5, 0.6667, 0.068], ["C", 0.5, 0.1667, 0.068], ["C", 0.6667, 0.5, 0.068], ["C", 0.8333, 0.8333, 0.068], ["C", 0.6667, 1.0, 0.068], ["C", 0.8333, 0.3333, 0.068], ["C", 0.0, 0.6667, 0.068], ["C", 0.0, 0.1667, 0.068], ["Si", 0.1667, 0.5, 0.109], ["Si", 0.3333, 0.8333, 0.109], ["Si", 0.1667, 1.0, 0.109], ["Si", 0.3333, 0.3333, 0.109], ["Si", 0.5, 0.6667, 0.109], ["Si", 0.5, 0.1667, 0.109], ["Si", 0.6667, 0.5, 0.109], ["Si", 0.8333, 0.8333, 0.109], ["Si", 0.6667, 1.0, 0.109], ["Si", 0.8333, 0.3333, 0.109], ["Si", 0.0, 0.6667, 0.109], ["Si", 0.0, 0.1667, 0.109], ["C", 0.1667, 0.6667, 0.1227], ["C", 0.3333, 0.0, 0.1227], ["C", 0.1667, 0.1667, 0.1227], ["C", 0.3333, 0.5, 0.1227], ["C", 0.5, 0.8333, 0.1227], ["C", 0.5, 0.3333, 0.1227], ["C", 0.6667, 0.6667, 0.1227], ["C", 0.8333, 0.0, 0.1227], ["C", 0.6667, 0.1667, 0.1227], ["C", 0.8333, 0.5, 0.1227], ["C", 0.0, 0.8333, 0.1227], ["C", 0.0, 0.3333, 0.1227], ["Si", 0.1667, 0.6667, 0.1635], ["Si", 0.3333, 0.0, 0.1635], ["Si", 0.1667, 0.1667, 0.1635], ["Si", 0.3333, 0.5, 0.1635], ["Si", 0.5, 0.8333, 0.1635], ["Si", 0.5, 0.3333, 0.1635], ["Si", 0.6667, 0.6667, 0.1635], ["Si", 0.8333, 0.0, 0.1635], ["Si", 0.6667, 0.1667, 0.1635], ["Si", 0.8333, 0.5, 0.1635], ["Si", 0.0, 0.8333, 0.1635], ["Si", 0.0, 0.3333, 0.1635], ["C", 1.0, 0.5, 0.177], ["C", 0.1667, 0.8333, 0.177], ["C", 0.0, 0.0, 0.177], ["C", 0.1667, 0.3333, 0.177], ["C", 0.3333, 0.6667, 0.177], ["C", 0.3333, 0.1667, 0.177], ["C", 0.5, 0.5, 0.177], ["C", 0.6667, 0.8333, 0.177], ["C", 0.5, 1.0, 0.177], ["C", 0.6667, 0.3333, 0.177], ["C", 0.8333, 0.6667, 0.177], ["C", 0.8333, 0.1667, 0.177], ["Si", 1.0, 0.5, 0.218], ["Si", 0.1667, 0.8333, 0.218], ["Si", 0.0, 0.0, 0.218], ["Si", 0.1667, 0.3333, 0.218], ["Si", 0.3333, 0.6667, 0.218], ["Si", 0.3333, 0.1667, 0.218], ["Si", 0.5, 0.5, 0.218], ["Si", 0.6667, 0.8333, 0.218], ["Si", 0.5, 1.0, 0.218], ["Si", 0.6667, 0.3333, 0.218], ["Si", 0.8333, 0.6667, 0.218], ["Si", 0.8333, 0.1667, 0.218], ["C", 0.1667, 0.6667, 0.2317], ["C", 0.3333, 0.0, 0.2317], ["C", 0.1667, 0.1667, 0.2317], ["C", 0.3333, 0.5, 0.2317], ["C", 0.5, 0.8333, 0.2317], ["C", 0.5, 0.3333, 0.2317], ["C", 0.6667, 0.6667, 0.2317], ["C", 0.8333, 0.0, 0.2317], ["C", 0.6667, 0.1667, 0.2317], ["C", 0.8333, 0.5, 0.2317], ["C", 0.0, 0.8333, 0.2317], ["C", 0.0, 0.3333, 0.2317], ["H", 0.1667, 0.6667, 0.2549], ["H", 0.3333, 0.0, 0.2549], ["H", 0.1667, 0.1667, 0.2549], ["H", 0.3333, 0.5, 0.2549], ["H", 0.5, 0.8333, 0.2549], ["H", 0.5, 0.3333, 0.2549], ["H", 0.6667, 0.6667, 0.2549], ["H", 0.8333, 0.0, 0.2549], ["H", 0.6667, 0.1667, 0.2549], ["H", 0.8333, 0.5, 0.2549], ["H", 0.0, 0.8333, 0.2549], ["H", 0.0, 0.3333, 0.2549], ["O", 0.4848, 0.9919, 0.964], ["O", 0.6728, 0.3262, 0.9619], ["La", 0.0407, 0.2677, 0.7367], ["O", 0.9976, 0.8402, 0.6739], ["O", 0.7908, 0.5134, 0.7895], ["O", 0.659, 0.4928, 0.8645], ["O", 0.6423, 0.8135, 0.965], ["O", 0.6834, 0.7797, 0.6891], ["La", 0.1381, 0.9531, 0.718], ["La", 0.7329, 0.8041, 0.7372], ["O", 0.9959, 0.4892, 0.6297], ["O", 0.3009, 0.4513, 0.76], ["La", 0.8514, 0.4597, 0.862], ["O", 0.163, 0.3044, 0.6276], ["La", 0.1305, 0.9042, 0.8677], ["La", 0.9305, 0.3251, 0.9328], ["La", 0.8289, 0.3078, 0.7935], ["O", 0.0062, 0.5174, 0.9656], ["O", 0.601, 0.2809, 0.7016], ["O", 0.4528, 0.5657, 0.8368], ["O", 0.4772, 0.4195, 0.6842], ["O", 0.2726, 0.2703, 0.8154], ["O", 0.6132, 0.8879, 0.8592], ["O", 0.3008, 0.744, 0.824], ["O", 0.8241, 0.1423, 0.9644], ["La", 0.5617, 0.0722, 0.7295], ["O", 0.6549, 0.3365, 0.6305], ["O", 0.9371, 0.5556, 0.9088], ["La", 0.3747, 0.6947, 0.8672], ["O", 0.0707, 0.5263, 0.7627], ["O", 0.0065, 0.9858, 0.6266], ["O", 0.9613, 0.1414, 0.9079], ["O", 0.2036, 0.1496, 0.6841], ["O", 0.0002, 0.2258, 0.7894], ["Be", 0.0107, 0.8503, 0.6397], ["O", 0.9306, 0.7367, 0.7541], ["O", 0.3719, 0.0957, 0.8628], ["O", 0.5103, 0.4932, 0.9643], ["La", 0.4419, 0.3405, 0.7733], ["La", 0.1984, 0.1914, 0.9307], ["La", 0.6993, 0.6131, 0.6612], ["La", 0.0875, 0.7004, 0.7992], ["O", 0.0171, 0.4602, 0.8274], ["La", 0.463, 0.0193, 0.8268], ["O", 0.2709, 0.8038, 0.8985], ["O", 0.8991, 0.5378, 0.6862], ["Be", 0.3077, 0.0161, 0.7743], ["O", 0.711, 0.1975, 0.8353], ["O", 0.017, 0.0118, 0.9659], ["O", 0.2209, 0.9573, 0.8066], ["La", 0.4112, 0.3542, 0.8637], ["O", 0.6957, 0.0651, 0.6871], ["O", 0.2479, 0.1197, 0.759], ["O", 0.4531, 0.3022, 0.9123], ["O", 0.6183, 0.4928, 0.7356], ["La", 0.523, 0.8553, 0.6647], ["O", 0.2997, 0.4683, 0.8943], ["La", 0.8217, 0.0981, 0.8649], ["O", 0.5506, 0.8544, 0.7434], ["La", 0.9331, 0.0506, 0.6694], ["La", 0.6914, 0.5046, 0.9266], ["O", 0.6739, 0.8261, 0.6303], ["O", 0.3296, 0.1448, 0.9642], ["O", 0.6519, 0.6933, 0.9097], ["O", 0.8487, 0.6857, 0.9629], ["La", 0.2185, 0.4543, 0.807], ["La", 0.4286, 0.6086, 0.9358], ["O", 0.8766, 0.6942, 0.6263], ["La", 0.7204, 0.7208, 0.8417], ["O", 0.3226, 0.6635, 0.6312], ["Be", 0.5556, 0.3951, 0.7086], ["La", 0.3111, 0.6802, 0.7406], ["La", 0.1208, 0.677, 0.6625], ["La", 0.8075, 0.2984, 0.6647], ["O", 0.8083, 0.2557, 0.7437], ["O", 0.2903, 0.6431, 0.692], ["O", 0.2758, 0.878, 0.7547], ["La", 0.849, 0.4977, 0.7336], ["O", 0.7353, 0.2346, 0.9], ["O", 0.0264, 0.3014, 0.6875], ["O", 0.8385, 0.1553, 0.6296], ["O", 0.1602, 0.8555, 0.6276], ["O", 0.7689, 0.7642, 0.7927], ["Be", 0.8183, 0.6643, 0.7799], ["La", 0.278, 0.43, 0.6666], ["O", 0.4898, 0.0098, 0.6304], ["O", 0.0758, 0.9267, 0.914], ["La", 0.8343, 0.9058, 0.9328], ["O", 0.358, 0.9705, 0.6922], ["O", 0.3072, 0.6836, 0.9653], ["La", 0.1144, 0.7399, 0.9371], ["O", 0.1694, 0.3441, 0.9628], ["O", 0.9562, 0.7011, 0.8429], ["La", 0.0581, 0.0484, 0.7996], ["O", 0.9451, 0.9763, 0.846], ["La", 0.4053, 0.1609, 0.6629], ["O", 0.4925, 0.4994, 0.6294], ["O", 0.4887, 0.1347, 0.7804], ["O", 0.9488, 0.0212, 0.7272], ["La", 0.5053, 0.1201, 0.9241]]}, "definitions": "The barrier for holes is the channel's valence edge less the insulator's, and that for electrons is the insulator's conduction edge less the channel's. By our own rule, the glass's valence edge passes over one filled level for every 20 anions, which in oxides usually puts it 0.2 to 0.7 eV under the highest, and with nitrogen can put it further. Its conduction edge passes over up to as many empty levels that are spread over fewer than ten atoms.", "run_times": ["r²SCAN and HSE06 on the channel's crystal (8 atoms): 8 s on 16 vCPUs (Intel Xeon).", "melt, quench and vibrations of the glass with PET-MAD, 6 runs (93 atoms): 639 to 1,946 s each on 4 vCPUs (AMD EPYC, Intel Xeon).", "r²SCAN relaxation of the glass in the DFT code, 6 runs (93 atoms): 213 to 962 s each on 16 vCPUs (AMD EPYC).", "levels of the glass in the DFT code, once with HSE06 and twice with dielectric-dependent PBE0, 6 runs (93 atoms): 287 to 859 s each on 16 vCPUs (AMD EPYC, Intel Xeon).", "melt and quench of the insulator on the channel with PET-MAD, 10 runs (268 atoms): 669 to 3,653 s each on 16 vCPUs (AMD EPYC, Intel Xeon).", "r²SCAN relaxation of the stack in the DFT code, 10 runs (364 atoms): 246 to 548 s each on 16 vCPUs (AMD EPYC, Intel Xeon)."]}